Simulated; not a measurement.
{"step": "(CH3)3CNH2* → (CH3)3CNH* + H*", "covered_by": "CH2CHCHCH2*, 2 in the cell, or 1.8 a nm²", "face": "Mo(110)", "about": "Part of a network of reactions for the thermal atomic layer deposition of Mo on itself. The slab was cut from the crystal at rev-vdW-DF2's lattice (a = 3.149 Å), and is 6.7 Å thick, with its lowest 50% of atoms held. In rev-vdW-DF2's tests of this slab with Cl, CO and an adatom, a finer k-mesh than the energies' moved an energy of adsorption by up to 0.03 eV (1.5%), a wider cell (where the site was the same) by 0.02 eV (0.8%), and more held layers by 0.02 eV (0.9%), where the percentages are of those energies' mean size. ", "method": "Plane-wave PAW DFT in our DFT code. rev-vdW-DF2 made the structures and vibrations, from starts that learned potentials proposed, and r²SCAN+rVV10, optB88-vdW and RPBE are single points on those structures. optB88-vdW is close kin to rev-vdW-DF2, so their agreement shows little. RPBE has no dispersion, so it binds large fragments too weakly, to the slab and to each other. A star marks what is adsorbed. Energies are electronic, with no zero-point energy unless they say so. PET-MAD ran with D3 dispersion. The slab is Mo64, with its lowest 32 atoms held, in a cell of 1.12 nm² by 25 Å, with a dipole correction. Its k-mesh is 2×2 shifted for structures and 3×3 for energies, which are extrapolated from a Gaussian smearing of 0.2 eV. Each energy had a search for lower electronic states. rev-vdW-DF2's also tested for a magnet, and the other methods have spin only where it found one. In a bond or a structure the slab's atoms are marked (s) and the layer's (l), and z is from the slab's highest atom under the layer alone. Atoms count as bonded within 1.22 times the sum of their covalent radii plus 0.1 Å, and hollows of different stacking aren't told apart. Wavenumbers are with the slab held still, so by the reduced mass the stretch of a bond to one of its atoms is too low, by up to about half where that atom is much the lighter. The layer is held still too, so the stretch of a heavy atom's bond to one of its light atoms can be several times too low. The layer's copies are spectators, and whatever the equation names is added to them. Every structure has that same count, which stay whole on the slab but are arranged anew, and its energy is taken against the layer alone, as its own search arranged it, which needn't be the lowest way. What is added can squeeze the spectators into the rest of a small cell, which can cost more than on a wide face at this coverage. Only a metal atom that is added, bare or in a complex, may bond to spectators, and not if one of its ligands is their like. Any other bond to one counts as another species, and so as another step. Whether such a layer would form, or last at a process's temperature, isn't tested here. Each reactant and product is at its lowest found, in a cell of its own with the whole layer.", "the_layer_alone_in_rev-vdW-DF2": {"copies_by_their_bonds": {"C to 2 Mo (×4); H to 1 Mo": 1, "C to 1 Mo; C to 2 Mo (×2); C to 3 Mo; H to 1 Mo (×2)": 1}}, "search": "The learned potential PET-MAD began 18 scans and 40 guesses with the bonds half made, tried tops in 112 further arrangements of the spectators, and refined the lowest. DFT tried 3 of its lowest paths, and a lower one may exist. Moves between sites, of the spectators too, are taken to be faster than the step.", "known_errors": ["Against 15 barriers of small molecules on Ru, Rh, Ir and NiAl, derived from measurements (three are those of functionals that match molecular beams, one of them RPBE), the mean absolute error was 0.41 eV (46% of the mean size) in rev-vdW-DF2, 0.50 (55%) in r²SCAN+rVV10, 0.35 (39%) in optB88-vdW and 0.16 (18%) in RPBE. On average rev-vdW-DF2 put the 7 from the gas 0.56 eV (77%) too low, the 5 splittings on the surface 0.29 eV (31%) too low and the 3 recombinations 0.28 eV (22%) too high. In rev-vdW-DF2, 29 differences between them of over 0.2 eV (0.87 on average) were 58% off, and 86% had the right sign. So rev-vdW-DF2 missed our pass mark (0.2 eV and 25%, with differences under 50% off and 85% right in sign). RPBE met it. Trends between faces are barely tested. No measured case had a halogen, a precursor or a large ligand, or was on Mo or a silicide.", "That check is of clean faces. Among spectators only two values were checked, water's binding among O on Ru and CO's barrier to burning among O on Rh (with 0.44 of a layer, against the measured 0.5), and the mean absolute error was 0.18 eV (20% of the mean size) in rev-vdW-DF2, 0.33 (37%) in r²SCAN+rVV10, 0.18 (21%) in optB88-vdW and 0.27 (30%) in RPBE. These are too few for a pass.", "A lower arrangement may exist. A fragment that is no step's reactant has seldom had such a start.", "Of 161 random states and tops on covered faces, a search twice as long from another seed found one lower by over 0.1 eV for 29 (18%), by 1.12 eV at most, and only a higher one for 25. It found one for 1 of the 2 that had none.", "In 14 random cases with no spin in the narrower cells, VASP's r²SCAN+rVV10 gave the saddles' heights over their two ends within 0.008 eV of this program's on average (1.0% of their mean size), and 0.04 eV at worst."], "outcome": "The top is a saddle that was converged on DFT's forces, with a negative curvature along its mode. DFT relaxations from its two sides gave the structures before and after it. Those could stop at 0.05 eV/Å, so either may be a shelf and no true minimum.", "top_above_the_reactants_eV": {"covered": {"rev-vdW-DF2": 0.66, "r²SCAN+rVV10": 0.67, "optB88-vdW": 0.69, "RPBE": 0.81, "range": "0.15 eV, 21% of their mean size (0.03 eV without RPBE)"}, "clean": {"rev-vdW-DF2": 0.67, "r²SCAN+rVV10": 0.68, "optB88-vdW": 0.75, "RPBE": 0.92}}, "top_above_the_free_molecule_eV": {"covered": {"rev-vdW-DF2": -0.49, "r²SCAN+rVV10": -0.6, "optB88-vdW": -0.56, "RPBE": 0.83, "range": "1.43 eV, 231% of their mean size (0.11 eV without RPBE)", "signs": "differ, but only by RPBE's"}, "clean": {"rev-vdW-DF2": -0.67, "r²SCAN+rVV10": -0.81, "optB88-vdW": -0.65, "RPBE": 0.56}}, "rise_of_the_top_from_the_clean_face_eV": {"rev-vdW-DF2": 0.18, "r²SCAN+rVV10": 0.2, "optB88-vdW": 0.1, "RPBE": 0.28, "range": "0.18 eV, 95% of their mean size (0.10 eV without RPBE)", "signs": "agree"}, "rates": {"about": "By transition-state theory, at kT/h over the highest in free energy of the top and the two sides, with no tunnelling, diffusion or count of equivalent paths. Where two fragments meet, a constant is per site, and is to be multiplied by both coverages. The adsorbate's atoms vibrate harmonically on a rigid slab, with imaginary modes and those under 50 cm⁻¹ raised to that, which understates the entropy of what is loosely bound. They leave out the layer's own vibrations and the entropy of its arrangements. The products apart have no energy here, so no rise to them is counted.", "°C": [200, 300, 400], "forward": {"rev-vdW-DF2_zero_point_change_to_the_top_eV": -0.19, "rev-vdW-DF2_prefactor_over_the_top_at_300_°C_per_s": "3.9e+12", "log10_rate_constant_per_s": {"rev-vdW-DF2": [7.6, 8.5, 9.1], "r²SCAN+rVV10": [7.5, 8.4, 9.1], "optB88-vdW": [7.2, 8.2, 8.9], "RPBE": [5.9, 7.1, 8.0], "range": [1.7, 1.4, 1.1], "range_without_RPBE": [0.4, 0.3, 0.2]}}, "from_the_gas": {"about": "Of an ideal gas that is trapped at every collision, and then either leaves or takes this step, on 15 sites a nm². It assumes a free way to where the path begins, which may be a ready hole in the layer, so the real chance may be orders of magnitude lower.", "collisions_per_site_and_s_at_10_Pa": [9400.0, 8600.0, 7900.0], "log10_chance_per_collision_if_the_way_in_is_free": {"rev-vdW-DF2": [0.0, 0.0, -0.2], "r²SCAN+rVV10": [0.0, 0.0, 0.0], "optB88-vdW": [0.0, 0.0, -0.1], "RPBE": [-12.1, -10.7, -9.7], "range": [12.1, 10.7, 9.7], "range_without_RPBE": [0.0, 0.0, 0.2]}}}, "in_rev-vdW-DF2": {"apart": {"(CH3)3CNH2*": "N to 1 Mo", "H*": "H to 3 Mo"}, "along_the_path": {"before": {"eV_against_the_top_on_the_structures_mesh": -0.43, "parting_N14–H16_Å": 1.04, "bonded": "N to 1 Mo"}, "top": {"eV_against_the_top_on_the_structures_mesh": 0.0, "parting_N14–H16_Å": 1.32, "bonded": "N to 2 Mo; H to 1 Mo"}, "after": {"eV_against_the_top_on_the_structures_mesh": -1.43, "parting_N14–H16_Å": 2.71, "bonded": "N to 2 Mo; H to 2 Mo"}}, "at_the_top": {"bonds_to_the_slab_Å": {"N14–Mo(s)": [2.28, 2.42], "H16–Mo(s)": [1.93]}, "own_bonds_Å": {"C1–C5": 1.53, "C5–C6": 1.53, "C5–C10": 1.52, "C5–N14": 1.51, "N14–H16": 1.32}, "bader_charge_e": -0.38, "bader_charges_e": {"C1": 0.02, "C5": 0.32, "C6": 0.01, "C10": -0.02, "N14": -1.04}, "work_function_eV": {"the_layer_alone": 3.86, "with_it": 3.31}, "wavenumbers_cm-1": "1266i 55 58 77 150 166 209 230 277 287 348 360 442 457 503 574 740 846 900 911 933 978 1015 1036 1163 1189 1210 1310 1334 1342 1366 1400 1422 1426 1434 1446 1456 1513 2815 2921 2925 2929 2983 2990 2996 3002 3008 3145", "to_the_nearest_spectators_Å": ["H7–H(l) 2.22", "H11–H(l) 2.32"], "structure_Å": "C1 0.00 0.00 4.01; H2 0.32 1.04 4.17; H3 -1.00 0.01 3.54; H4 -0.09 -0.48 5.00; C5 1.00 -0.75 3.13; C6 2.40 -0.75 3.77; H7 3.11 -1.27 3.11; H8 2.76 0.28 3.92; H9 2.37 -1.26 4.74; C10 0.53 -2.19 2.92; H11 1.25 -2.73 2.26; H12 -0.47 -2.21 2.45; H13 0.48 -2.72 3.88; N14 1.11 -0.03 1.81; H15 1.60 0.86 2.04; H16 0.05 0.69 1.49; Mo(s) 2.38 -0.49 -0.03; Mo(s) -0.34 -0.34 -0.10; H(l) 5.16 -1.97 2.66; H(l) 2.67 -4.55 2.42"}}, "doubts": ["The barrier to getting through the layer from the gas has no estimate here, and may be what limits this step."], "run_times": ["a search for a fragment's layers with the learned potential PET-MAD (114 atoms): 840 s on 16 vCPUs (AMD EPYC).", "anneals by molecular dynamics, and relaxations with a learned potential, and not DFT (84 atoms): 120 s on one shared H100.", "relaxations with a learned potential, and not DFT (84 atoms): 2 s on one shared H100.", "rev-vdW-DF2 relaxation of a slab in our DFT code, 5 runs (84 atoms): 56 to 103 s each on 16 vCPUs (AMD EPYC).", "rev-vdW-DF2 single point on a slab in our DFT code, with a search for lower electronic states, 3 runs (84 to 100 atoms): 36 to 492 s each on 16 vCPUs (AMD EPYC).", "a search for a fragment's poses with the learned potential PET-MAD (80 atoms): 191 s on 16 vCPUs (AMD EPYC).", "a search for a step's saddles with the learned potential PET-MAD, 2 runs (80 to 100 atoms): 655 to 1,046 s each on 16 vCPUs (AMD EPYC).", "a search for a fragment's poses among spectators with the learned potential PET-MAD (100 atoms): 375 s on 16 vCPUs (Intel Xeon).", "rev-vdW-DF2 search for a saddle and its ends in our DFT code, with the learned potential PET-MAD choosing the steps (100 atoms): 1,400 s on 16 vCPUs (Intel Xeon).", "r²SCAN+rVV10 single point on a slab in our DFT code, with a search for lower electronic states, 2 runs (84 to 100 atoms): 165 to 217 s each on 16 vCPUs (AMD EPYC).", "optB88-vdW single point on a slab in our DFT code, with a search for lower electronic states, 2 runs (84 to 100 atoms): 74 to 94 s each on 16 vCPUs (AMD EPYC).", "RPBE single point on a slab in our DFT code, with a search for lower electronic states, 2 runs (84 to 100 atoms): 46 to 74 s each on 16 vCPUs (AMD EPYC, Intel Xeon).", "rev-vdW-DF2 force constants of an adsorbate by finite differences in our DFT code, 3 runs (100 atoms): 490 to 1,267 s each on 16 vCPUs (AMD EPYC, Intel Xeon)."]}